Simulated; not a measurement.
{"formula": "NdMoO4Cl", "space_group": "Pbam", "property": "orbital make-up of the electronic states", "method": {"name": "r²SCAN, with Löwdin's projections of the states", "program": "our DFT code", "known_error": "In our tests on 61 crystals, our DFT code and VASP agreed within 0.05 eV on a centre and 1 point on a share nine times in ten, but another choice of orbitals often changes a share by 10 to 60% of itself, and typically moves a centre by 0.1 eV, or by 0.3 for an early metal's d and 0.7 for a metal's p."}, "notes": ["Our DFT code projects the states on free atoms' orbitals, made orthogonal by Löwdin's method, and our own script averages over energy, so counts and shares are approximate.", "A shell's centre is the mean energy of the middle 80% of its filled states, over all its element's atoms, and its marks are the means around their 10% and 90% points. Its count includes its share of the bonds, so a formally empty shell has one too.", "What a shell has below the lowest energy that is counted, as in the 2s bands of N, O and F, is left out, so its count can be short.", "Energies are from the valence-band top, and states are counted down to −12 eV. A shell may have gaps between its marks, so its centre is a mean and needn't be a level. Weight in a distant band can pull a mark far out, and the centre too.", "The shares of the highest filled and the lowest empty state are means over any states that are degenerate with them. Those within 0.3 eV can differ, since a flatter band nearby can outweigh that state.", "The rest of the states lies in shells that aren't named, such as most elements' outer s, or in no orbital, as between the atoms. Most metals' empty p shells aren't projected on, so their neighbours' counts and shares take in part of that weight.", "The d shell of Nd is wide enough to take in part of the neighbours' states, so its weight in the filled states can be too high.", "The remaining notes are on the crystal's structure and ground state.", "Nd is calculated as trivalent, with its 4f electrons held in the core, so their moment and levels are left out. Its PAW file is pslibrary's, regenerated with an added f projector that was set by agreement with VASP.", "The gap in r²SCAN is usually too narrow, but the 4f levels that are left out, above all Pr's and Tb's, can really lie inside a wide gap, and make the real one narrower still."], "structure": {"cell": {"a": 6.964, "b": 20.019, "c": 7.475}, "sites": [["Nd", "4g", 0.0257, 0.1116, 0], ["Nd", "4h", 0.2294, 0.8604, 0.5], ["Mo", "4g", 0.0821, 0.318, 0], ["Mo", "4h", 0.2114, 0.0681, 0.5], ["O", "4g", 0.0413, 0.2319, 0], ["O", "4g", 0.1394, 0.6418, 0], ["O", "4h", 0.0587, 0.6026, 0.5], ["O", "4h", 0.2261, 0.9809, 0.5], ["O", "8i", 0.0693, 0.0965, 0.316], ["O", "8i", 0.2292, 0.3436, 0.1838], ["Cl", "4g", 0.244, 0.9917, 0], ["Cl", "4h", 0.045, 0.2425, 0.5]], "relaxed_in": "r²SCAN", "starting_structure": "a calculated one from the Materials Project"}, "values": {"filled_shells": {"Nd 5d": {"electrons_per_atom": 1.1, "centre_eV": -3.28, "lower_mark_eV": -5.2, "upper_mark_eV": -1.4}, "Mo 4d": {"electrons_per_atom": 3.4, "centre_eV": -4.72, "lower_mark_eV": -5.3, "upper_mark_eV": -3.8}, "O 2p": {"electrons_per_atom": 4.7, "centre_eV": -3.03, "lower_mark_eV": -5.0, "upper_mark_eV": -1.5}, "Cl 3p": {"electrons_per_atom": 5.5, "centre_eV": -1.19, "lower_mark_eV": -2.4, "upper_mark_eV": -0.5}}, "shares_within_0.3_eV_of_the_valence_band_top_percent": {"Cl 3p": 94, "O 2p": 4, "Nd 5d": 1, "the rest": 1}, "shares_within_0.3_eV_of_the_conduction_band_bottom_percent": {"Mo 4d": 51, "O 2p": 26, "Nd 5d": 18, "Cl 3p": 1, "the rest": 4}, "shares_of_the_highest_filled_state_percent": {"Cl 3p": 95, "O 2p": 4}, "shares_of_the_lowest_empty_state_percent": {"Mo 4d": 49, "Nd 5d": 23, "O 2p": 22, "Cl 3p": 2, "the rest": 3}}, "ground_state": {"method": "r²SCAN", "program": "our DFT code", "energy_above_hull_meV_per_atom": 0, "magnetic_order_without_4f_moments": "none"}, "run_times": {"this_property": ["Our DFT code, r²SCAN single point with density of states (56 atoms, 48 k-points, 192-point k-mesh for the density of states): 4.2 min on 16 vCPUs (AMD EPYC)."]}}